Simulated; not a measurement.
{"formula": "Ba2PdCuAl4", "space_group": "Amm2", "property": "electric field gradients and quadrupole couplings", "method": {"name": "r²SCAN", "program": "our DFT code", "known_error": "In our tests on 74 crystals, 83 quadrupole couplings of various elements lay typically 10% from the measured ones, and within 25% four times in five, though small ones can be far off."}, "notes": ["The gradients are for atoms at rest. Vzz is the tensor's principal value of largest size. A coupling is the size of eQVzz/h, for the isotope's tabulated quadrupole moment Q (Stone, IAEA, INDC(NDS)-0833, 2021). A site's number counts its element's sites in the structure's order.", "The gradient at Pd is what is left of large parts that cancel. In our repeats of gradients over 0.3 × 10²¹ V/m² that passed our other checks, our DFT code's and VASP's sizes differed by over a quarter at 3 of 36 sites of Pd and 12 of 55 of Pt."], "caution": "Some of these results are doubtful; see the notes after them.", "structure": {"cell": {"a": 7.378, "b": 4.243, "c": 12.381}, "sites": [["Ba", "2a", 0, 0, 0], ["Ba", "2b", 0.5, 0, 0.0776], ["Pd", "2a", 0, 0, 0.2671], ["Cu", "2b", 0.5, 0, 0.8073], ["Al", "4c", 0.1886, 0, 0.7304], ["Al", "4c", 0.3185, 0, 0.349]], "relaxed_in": "r²SCAN", "starting_structure": "a calculated one from the Open Quantum Materials Database"}, "values": {"sites": {"Ba1": {"Vzz_1e21_V_per_m2": 14.8, "asymmetry": 0.87, "isotope": "137Ba", "quadrupole_coupling_size_MHz": 84.7, "highest_NQR_line_MHz": 47.4}, "Ba2": {"Vzz_1e21_V_per_m2": 15.0, "asymmetry": 0.58, "isotope": "137Ba", "quadrupole_coupling_size_MHz": 85.6, "highest_NQR_line_MHz": 45.1}, "Pd": {"Vzz_1e21_V_per_m2": 6.95, "asymmetry": 0.22, "isotope": "105Pd", "quadrupole_coupling_size_MHz": 111, "highest_NQR_line_MHz": 32.9}, "Cu": {"Vzz_1e21_V_per_m2": 2.08, "asymmetry": 0.86, "Vzz_axis": "along c", "isotope": "63Cu", "quadrupole_coupling_size_MHz": 11.1, "highest_NQR_line_MHz": 6.2}, "Al1": {"Vzz_1e21_V_per_m2": 2.31, "asymmetry": 0.06, "isotope": "27Al", "quadrupole_coupling_size_MHz": 8.19, "highest_NQR_line_MHz": 2.45}, "Al2": {"Vzz_1e21_V_per_m2": 1.92, "asymmetry": 0.29, "isotope": "27Al", "quadrupole_coupling_size_MHz": 6.79, "highest_NQR_line_MHz": 2.0}}}, "ground_state": {"method": "r²SCAN", "program": "our DFT code", "energy_above_hull_meV_per_atom": 0, "magnetic_order": "none"}, "notes_on_the_results": {"notes": ["At Cu, a coarser mesh of k-points changes the gradient by 8%.", "By Löwdin's projections, Cu's d orbitals hold 9.70 electrons, and dxy + dx²−y² − (dxz + dyz)/2 − dz² is −0.06, with z along the axis of Vzz. These counts move charge from anions to cations, so they compare only between sites with like neighbours, and to about 0.03 electron. A positive imbalance makes Vzz more positive, but uneven p orbitals, which aren't counted, often outweigh it.", "At Ba1, Ba2, Pd, Al1 and Al2, a coarser mesh of k-points may change the gradient by up to a quarter, or by 0.04 × 10²¹ V/m² where it is small.", "Where the asymmetry is near 1, Vzz's sign and axis say little."]}, "run_times": {"this_property": ["Our DFT code, r²SCAN single point with electric field gradients, 2 runs (8 atoms): 19 s (1,120 k-points) and 26 s (2,100 k-points) on 16 vCPUs (AMD EPYC).", "Our DFT code, r²SCAN single point (8 atoms, 480 k-points): 44 s on 4 vCPUs (AMD EPYC).", "Together these used 15 vCPU-minutes."]}}